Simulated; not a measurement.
{"formula": "Ba2NdNbO6", "space_group": "C2/m", "property": "infrared spectrum", "method": {"name": "r²SCAN, from the harmonic vibrations at Γ and the Born charges", "program": "our DFT code", "known_error": "In our tests of r²SCAN on 200 measured infrared and Raman lines of 41 crystals, half of the frequencies were within 1.6% and nine in ten within 7%, soft ones worst, but no intensity was compared with a measurement; none of those tests used our PAW files with 4f in the core."}, "notes": ["By symmetry, the optical modes are 7Ag + 5Bg, seen in Raman spectra alone; and 6Au + 9Bu, seen in infrared spectra alone.", "Only a few kinds of bond are examined in naming a mode's motion, so it may also stretch others.", "The lines are at their harmonic, transverse frequencies. Stability away from Γ wasn't calculated. Intensities are areas, averaged over directions and for a mole of the formula as it's written. A relative one has the largest as 100, and is null where symmetry forbids the line. Brackets give the direction of the field that is absorbed. Only the main shares of the kinetic energy are given.", "The remaining notes are on the crystal's structure and ground state.", "Nd is calculated as trivalent, with its 4f electrons held in the core, so their moment and levels are left out. Its PAW file is pslibrary's, regenerated with an added f projector that was set by agreement with VASP.", "The gap in r²SCAN is usually too narrow, but the 4f levels that are left out, above all Pr's and Tb's, can really lie inside a wide gap, and make the real one narrower still."], "caution": "Some of these results are doubtful; see the notes after them.", "values": {"infrared_active_lines": 15, "strongest_line_cm-1": 470, "its_intensity_km_per_mol": 1727, "total_intensity_km_per_mol": 13494, "highest_polar_longitudinal_frequency_cm-1": 678, "lines": [{"frequency_cm-1": 57, "symmetry": "Bg", "relative_intensity": null, "raman_active": true, "kinetic_energy": "O 100%", "motion": "turns NbO₆ groups"}, {"frequency_cm-1": 59, "symmetry": "Bg", "relative_intensity": null, "raman_active": true, "kinetic_energy": "O 79%, Ba 21%", "motion": "turns NbO₆ groups"}, {"frequency_cm-1": 88, "symmetry": "Au (∥ b)", "relative_intensity": 48, "raman_active": false, "kinetic_energy": "O 46%, Ba 43%"}, {"frequency_cm-1": 98, "symmetry": "Ag", "relative_intensity": null, "raman_active": true, "kinetic_energy": "Ba 99%"}, {"frequency_cm-1": 101, "symmetry": "Bg", "relative_intensity": null, "raman_active": true, "kinetic_energy": "Ba 78%, O 22%"}, {"frequency_cm-1": 106, "symmetry": "Bu (⊥ b)", "relative_intensity": 37, "raman_active": false, "kinetic_energy": "Ba 50%, O 33%"}, {"frequency_cm-1": 108, "symmetry": "Ag", "relative_intensity": null, "raman_active": true, "kinetic_energy": "Ba 97%"}, {"frequency_cm-1": 123, "symmetry": "Bu (⊥ b)", "relative_intensity": 14, "raman_active": false, "kinetic_energy": "Ba 54%, Nd 19%, O 16%"}, {"frequency_cm-1": 148, "symmetry": "Au (∥ b)", "relative_intensity": 41, "raman_active": false, "kinetic_energy": "Nd 54%, O 36%"}, {"frequency_cm-1": 150, "symmetry": "Bu (⊥ b)", "relative_intensity": 68, "raman_active": false, "kinetic_energy": "Nd 56%, O 37%"}, {"frequency_cm-1": 166, "symmetry": "Bu (⊥ b)", "relative_intensity": 99, "raman_active": false, "kinetic_energy": "O 50%, Nd 45%"}, {"frequency_cm-1": 167, "symmetry": "Au (∥ b)", "relative_intensity": 11, "raman_active": false, "kinetic_energy": "O 97%", "motion": "bends NbO₆ groups"}, {"frequency_cm-1": 189, "symmetry": "Ag", "relative_intensity": null, "raman_active": true, "kinetic_energy": "O 97%", "motion": "turns NbO₆ groups"}, {"frequency_cm-1": 197, "symmetry": "Au (∥ b)", "relative_intensity": 14, "raman_active": false, "kinetic_energy": "O 94%", "motion": "bends NbO₆ groups"}, {"frequency_cm-1": 242, "symmetry": "Bu (⊥ b)", "relative_intensity": 7, "raman_active": false, "kinetic_energy": "O 93%", "motion": "bends NbO₆ groups"}, {"frequency_cm-1": 286, "symmetry": "Au (∥ b)", "relative_intensity": 43, "raman_active": false, "kinetic_energy": "Nb 74%"}, {"frequency_cm-1": 292, "symmetry": "Bu (⊥ b)", "relative_intensity": 55, "raman_active": false, "kinetic_energy": "Nb 69%, O 19%"}, {"frequency_cm-1": 297, "symmetry": "Bu (⊥ b)", "relative_intensity": 66, "raman_active": false, "kinetic_energy": "Nb 65%, O 23%"}, {"frequency_cm-1": 361, "symmetry": "Bg", "relative_intensity": null, "raman_active": true, "kinetic_energy": "O 99%", "motion": "bends NbO₆ groups"}, {"frequency_cm-1": 366, "symmetry": "Ag", "relative_intensity": null, "raman_active": true, "kinetic_energy": "O 99%", "motion": "bends NbO₆ groups"}, {"frequency_cm-1": 383, "symmetry": "Ag", "relative_intensity": null, "raman_active": true, "kinetic_energy": "O 100%", "motion": "bends NbO₆ groups"}, {"frequency_cm-1": 468, "symmetry": "Bu (⊥ b)", "relative_intensity": 91, "raman_active": false, "kinetic_energy": "O 98%", "motion": "stretches Nb–O antisymmetrically"}, {"frequency_cm-1": 470, "symmetry": "Au (∥ b)", "relative_intensity": 100, "raman_active": false, "kinetic_energy": "O 98%", "motion": "stretches Nb–O antisymmetrically"}, {"frequency_cm-1": 485, "symmetry": "Bu (⊥ b)", "relative_intensity": 88, "raman_active": false, "kinetic_energy": "O 98%", "motion": "stretches Nb–O antisymmetrically"}, {"frequency_cm-1": 530, "symmetry": "Ag", "relative_intensity": null, "raman_active": true, "kinetic_energy": "O 100%", "motion": "stretches Nb–O antisymmetrically"}, {"frequency_cm-1": 532, "symmetry": "Bg", "relative_intensity": null, "raman_active": true, "kinetic_energy": "O 100%", "motion": "stretches Nb–O antisymmetrically"}, {"frequency_cm-1": 778, "symmetry": "Ag", "relative_intensity": null, "raman_active": true, "kinetic_energy": "O 100%", "motion": "stretches Nb–O symmetrically"}]}, "structure": {"cell": {"a": 10.483, "b": 6.064, "c": 6.119, "beta": 125.28}, "sites": [["Ba", "4i", 0.2486, 0, 0.7434], ["Nd", "2a", 0, 0, 0], ["Nb", "2d", 0, 0.5, 0.5], ["O", "4i", 0.271, 0, 0.2061], ["O", "8j", 0.0351, 0.2678, 0.3072]], "relaxed_in": "r²SCAN", "starting_structure": "a measured one from the Crystallography Open Database"}, "ground_state": {"method": "r²SCAN", "program": "our DFT code", "energy_above_hull_meV_per_atom": 0, "magnetic_order_without_4f_moments": "none"}, "notes_on_the_results": {"notes": ["The second strongest line, at 166 cm⁻¹, is 99% as strong as the strongest, so a small error could make them change places.", "The Born charges, as means over directions and each element's atoms, are 2.69 for Ba, 4.92 for Nd, 7.03 for Nb and −2.89 for O. A line's dipole needn't follow from the mean Born charges, since their principal values run from −4.80 to −1.82 for O."]}, "run_times": {"this_property": ["Our DFT code, r²SCAN DFPT Γ-point phonons, permittivity and Born charges with their ground state (10 atoms, 4×4×4 k-mesh, 4×4×4 k-mesh for the field's response in a reduced basis, 288-point k-mesh for the sum of the electric susceptibility): 4.6 min on 16 vCPUs (AMD EPYC)."]}}